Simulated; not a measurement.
{"formula": "La2CuZn3", "space_group": "Pmm2", "property": "plasma frequency and Fermi velocity", "method": {"name": "r²SCAN", "program": "The DFT code and BoltzTraP2 26.3.1", "known_error": "In our tests on 28 metals, its plasma frequencies missed the measured ones by 13% in the median and were mostly too high, most of all in the magnets Fe and FeSn, at 1.7 and 2.6 times the measured."}, "notes": ["BoltzTraP2 interpolated the bands from 4662 irreducible k-points. The sums over the Fermi surface are at 300 K, without spin–orbit coupling. The plasma frequency is Drude's, unscreened. All electrons are taken to have one mean free path λ, which isn't calculated. Correlations that make electrons heavier are left out."], "structure": {"cell": {"a": 3.696, "b": 4.546, "c": 7.893}, "sites": [["La", "1a", 0, 0, 0], ["La", "1b", 0, 0.5, 0.4807], ["Cu", "1c", 0.5, 0, 0.3244], ["Zn", "1c", 0.5, 0, 0.6552], ["Zn", "1d", 0.5, 0.5, 0.1563], ["Zn", "1d", 0.5, 0.5, 0.8203]], "relaxed_in": "r²SCAN", "starting_structure": "a calculated one from the Alexandria database"}, "values": {"plasma_frequency_eV": 3.76, "rms_fermi_velocity_1e5_m_per_s": 3.96, "resistivity_times_mean_free_path_1e-16_ohm_m2": 15.2, "lowest_plasma_frequency_eV": 3.51, "highest_plasma_frequency_eV": 3.95, "resistivity_times_mean_free_path_along_best_axis_1e-16_ohm_m2": 13.7, "resistivity_times_mean_free_path_along_worst_axis_1e-16_ohm_m2": 17.1}, "ground_state": {"method": "r²SCAN", "program": "dft", "energy_above_hull_meV_per_atom": 26, "magnetic_order": "none"}, "notes_on_the_results": {"notes": ["The plasma frequency is 3.95 eV along a, 3.80 along c and 3.51 along b, with a root mean square of 3.76. On their own k-mesh, these sums have 0.76 states per eV and atom at the Fermi level.", "The resistivity times λ is 13.7 × 10⁻¹⁶ Ω m² along a, 15.3 along c and 17.1 along b, with a harmonic mean of 15.2."]}, "run_times": {"this_property": ["r²SCAN single point with band energies (6 atoms, 336 k-points, bands at 108 k-points): 19 s on 4 vCPUs (AMD EPYC).", "r²SCAN single point with band energies, 10 runs (6 atoms, 336 k-points): from 9 s (bands at 273 k-points) to 32 s (bands at 1,760 k-points) on 16 vCPUs (AMD EPYC), summing to 3.2 min.", "BoltzTraP2, band interpolation and Boltzmann transport, 4 runs (6 atoms, 7 bands): from 5 s (108 irreducible k-points) to 21 s (1,760 irreducible k-points) on 4 vCPUs (AMD EPYC), summing to 39 s.", "BoltzTraP2, band interpolation and Boltzmann transport (6 atoms, 7 bands, 4,662 irreducible k-points): 98 s on 32 vCPUs (AMD EPYC).", "Together these used 1.8 vCPU-hours."]}}